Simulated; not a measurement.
{"formula": "Zr4VFe5", "space_group": "P4/mmm", "property": "magnetocrystalline anisotropy and orbital moments", "method": {"name": "r²SCAN with spin–orbit coupling, in the projected form, by second variation, summed by tetrahedra", "program": "dft", "known_error": "On 20 ferromagnetic metals in our tests, given their measured structures and orders, it had the measured easy direction for 16 and the anisotropy constant within a factor of two for 10, but another order can reverse its sign. r²SCAN has no unique form for spins that can tilt. On 60 random magnets with small cells, in the DFT code but with smearing, older PAW data and coarser k-meshes, the spin–orbit part in its multicollinear form, which we trust less, differed from the projected form's by a median of 21%, and had the other sign for 6. In the projected form, second variation came within 10% of self-consistent runs for 56 of the 58 of those that had both."}, "notes": ["The anisotropy is for 0 K, and includes the dipolar energy. We haven't tested the orbital moments against measurements.", "The remaining notes are on the crystal's structure and ground state.", "r²SCAN puts the magnetic metals Cr, Fe and Co too low in energy beside many of their compounds, so one that has been made can seem unstable, most of all where that element is among its competing phases.", "r²SCAN can give a metal moments that are too large, or that the real one lacks, and can choose the wrong order."], "caution": "The crystal's structure or ground state is in some doubt; see the notes after the results.", "values": {"anisotropy_constant_MJ_per_m3": -0.31, "anisotropy_energy_meV_per_magnetic_atom": -0.051, "easy_plane_at_right_angles_to": "c", "direction_is_clear_of_the_k_point_error": true, "spin_magnetisation_T": 0.18, "orbital_moments_μB": {"spins along c": {"Zr1": -0.025, "Zr2": 0.0, "V": -0.029, "Fe1": 0.025, "Fe2": 0.05, "Fe3": 0.034}, "spins along a": {"Zr1": -0.021, "Zr2": -0.002, "V": -0.034, "Fe1": 0.024, "Fe2": 0.06, "Fe3": 0.041}}}, "structure": {"cell": {"a": 3.157, "c": 15.882}, "sites": [["Zr", "2g", 0, 0, 0.1974], ["Zr", "2g", 0, 0, 0.4], ["V", "1a", 0, 0, 0], ["Fe", "1d", 0.5, 0.5, 0.5], ["Fe", "2h", 0.5, 0.5, 0.0866], ["Fe", "2h", 0.5, 0.5, 0.2982]], "relaxed_in": "r²SCAN", "starting_structure": "a guess, made by putting other elements into a known structure and scaling its cell"}, "ground_state": {"method": "r²SCAN", "program": "dft", "energy_above_hull_meV_per_atom": 140, "magnetic_order": "ferrimagnetic", "kind_of_order_is_decided_in_this_method": false}, "notes_on_the_results": {"notes": ["In the calculated order, spins are opposed in all of the Fe2–V pairs at 2.62 Å and in none of the Fe2–Fe2 pairs at 2.75 Å. An element's sites are numbered as they come in the structure. The real crystal's pattern can be another.", "Spin–orbit coupling is added to the collinear state by second variation. In r²SCAN the spin moments within atomic spheres are Zr1 −0.51, Zr2 −0.03, V −1.87, Fe1 −1.44, Fe2 2.58, Fe3 1.68 μB. The magnetic atoms are taken to be those of V, Fe1, Fe2 and Fe3.", "The spins lie in the plane at right angles to c. Along c they cost 0.051 meV per magnetic atom more, so K = −0.311 MJ/m³, to within about 0.019 from the k-points and how they are summed.", "In meV per magnetic atom, the energy along a less that along c is made of −0.043 from spin–orbit coupling in second variation with smearing, −0.006 from removing the smearing and −0.002 from the dipolar fields between the atoms (without a sample's shape). Half the change in each element's spin–orbit energy is Zr +0.021, V −0.001, Fe −0.064. That splits what two elements cause together equally between them, and would add up to the first part if second order were exact.", "Orbital moments are means over a site's atoms, projected on orthogonalised (Löwdin) atomic orbitals, in second variation, and positive where parallel to the atom's spin.", "The anisotropy field 2|K|/M would be 4.3 T, but no field, magnetic hardness or energy product is given as a value where μ₀M is under 0.2 T.", "The dipolar part is summed over the spin density of the run without spin–orbit coupling. It leaves out each atom's field on itself, taking an atom to be all the points that lie nearest to it. With touching spheres as the atoms, it would be −0.001 meV per magnetic atom, in place of −0.002.", "In its projected form, r²SCAN sees the spin density only along the direction that is being tested, so a tilt of the spins away from that direction has no exchange field.", "The finest k-mesh has 2,304 points. The directions' energies are summed on it by tetrahedra, which have no smearing but converge more slowly with the k-mesh. The density, the spin and orbital moments and the elements' shares have a Gaussian smearing of 0.1 eV. The PAW data and the cutoff, of 561 eV, are the defaults of the DFT code.", "The remaining notes are on the crystal's structure and ground state.", "The magnetic order is undecided, since the lowest states are too close to rank with confidence."]}, "run_times": {"this_property": ["r²SCAN single point (10 atoms, 288 k-points, spin-polarised): 42 s on 4 vCPUs (Intel Xeon).", "NumPy and SciPy, dipolar sum over the spin density: 8 s on 4 vCPUs (Intel Xeon).", "r²SCAN single point with force-theorem magnetic anisotropy, continued from the converged state (10 atoms, 288 k-points, 2,304-point k-mesh for the non-self-consistent bands, spin-polarised): 5.1 min on 4 vCPUs (Intel Xeon).", "Together these used 24 vCPU-minutes."]}}